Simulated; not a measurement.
{"formula": "Y5Ni6", "space_group": "Cmmm", "property": "orbital make-up of the electronic states", "method": {"name": "r²SCAN, with Löwdin's projections of the states", "program": "our DFT code", "known_error": "In our tests on 61 crystals, our DFT code and VASP agreed within 0.05 eV on a centre and 1 point on a share nine times in ten, but another choice of orbitals often changes a share by 10 to 60% of itself, and typically moves a centre by 0.1 eV, or by 0.3 for an early metal's d and 0.7 for a metal's p."}, "notes": ["Our DFT code projects the states on free atoms' orbitals, made orthogonal by Löwdin's method, and our own script averages over energy, so counts and shares are approximate.", "A shell's centre is the mean energy of the middle 80% of its filled states, over all its element's atoms, and its marks are the means around their 10% and 90% points. Its count includes its share of the bonds, so a formally empty shell has one too.", "Energies are from the Fermi level, and states are counted down to −12 eV, or −17 for Y 4d. A shell may have gaps between its marks, so its centre is a mean and needn't be a level. Weight in a distant band can pull a mark far out, and the centre too.", "Densities of states are of both spins, and are converged to about 5%, except beside narrow peaks and in dips. Those at the Fermi level are averaged over about 0.1 eV, so beside a steep edge they take in its tail.", "The rest of the states lies in shells that aren't named, such as most elements' outer s, or in no orbital, as between the atoms. Most metals' empty p shells aren't projected on, so their neighbours' counts and shares take in part of that weight.", "The d shell of Y is wide enough to take in part of the neighbours' states, so its weight in the filled states and at the Fermi level can be too high."], "values": {"filled_shells": {"Y 4d": {"electrons_per_atom": 2.1, "centre_eV": -2.14, "lower_mark_eV": -3.8, "upper_mark_eV": -0.4}, "Ni 3d": {"electrons_per_atom": 8.9, "centre_eV": -1.95, "lower_mark_eV": -2.9, "upper_mark_eV": -1.0}}, "states_at_the_fermi_level_per_eV_per_atom": 0.71, "mean_states_per_eV_per_atom_in_ranges_from_the_fermi_level": {"−1.5 to 0 eV": 1.39, "−0.3 to 0 eV": 0.71, "0 to 0.3 eV": 0.69, "0 to 1.5 eV": 0.95}, "shares_at_the_fermi_level_percent": {"Ni 3d": 41, "Y 4d": 40, "the rest": 19}, "states_at_the_fermi_level_per_eV_per_atom_of_its_element": {"Y 4d": 0.62, "Ni 3d": 0.53}}, "structure": {"cell": {"a": 3.972, "b": 27.673, "c": 3.859}, "sites": [["Y", "2a", 0, 0, 0], ["Y", "4i", 0, 0.3863, 0], ["Y", "4j", 0, 0.1968, 0.5], ["Ni", "4i", 0, 0.2756, 0], ["Ni", "4j", 0, 0.0871, 0.5], ["Ni", "4j", 0, 0.4589, 0.5]], "relaxed_in": "r²SCAN", "starting_structure": "a calculated one from the Alexandria database"}, "ground_state": {"method": "r²SCAN", "program": "our DFT code", "energy_above_hull_meV_per_atom": 7, "magnetic_order": "none"}, "notes_on_the_results": {"notes": ["Within 1.5 eV of the Fermi level the density of states, per eV and atom and averaged over about 0.1 eV, is highest (2.84) at −1.35 eV. Within 1.5 eV of the Fermi level it is lowest (0.42) at −0.65 eV."]}, "run_times": {"this_property": ["Our DFT code, r²SCAN single point with density of states (11 atoms, 9×9×9 k-mesh, 17×17×17 k-mesh for the density of states): 98 s on 16 vCPUs (AMD EPYC)."]}}